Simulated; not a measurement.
{"formula": "C2H5KN3O3PS2", "space_group": "P-1", "property": "Seebeck coefficient against doping and temperature", "of": {"carriers": "electrons"}, "method": {"name": "Boltzmann equation at a constant relaxation time, on r²SCAN's bands with spin–orbit coupling and without rVV10", "program": "The DFT code and BoltzTraP2 26.3.1", "known_error": "In our only tests with gaps over 1 eV in r²SCAN, on three oxides and TiCoSb, whose gaps reach 2.2 eV, it fell short of all 14 measured coefficients, typically by a third. Our checks add no k-points between the lines that a note describes, so a value can occasionally be off by several times what they show, above all where many bands cross near an edge, as in a supercell."}, "notes": ["Each mass is that of one parabolic band with as many electrons and the same conductivity or Seebeck coefficient.", "The values without an axis are for grains of all orientations side by side. In so low a symmetry the axes are the conductivity's principal ones, which are found anew at each doping and temperature.", "While one sign of carrier conducts, the coefficient depends on how the relaxation time changes with energy, and not on its length. The second set of values has scattering in proportion to the density of states, which in doped crystals missed measurements by more, nearly always falling short, and sometimes had the wrong sign.", "The highest power factor is sought among the dopings of 10¹⁷ to 10²¹ per cm³ that give the coefficient the carriers' own sign, and leave the Fermi level within 0.5 eV of the gap.", "Doping only moves the Fermi level in the static crystal's bands, which is crude at 10²¹ per cm³. Phonon drag and polarons are left out, and whether the crystal can be so doped or so heated isn't calculated.", "The remaining notes are on the crystal's structure and ground state.", "The gap in r²SCAN+rVV10 is typically 20 to 30% too narrow, by our tests."], "caution": "Some of these results are doubtful; see the notes after them.", "structure": {"cell": {"a": 6.591, "b": 6.744, "c": 10.273, "alpha": 89.79, "beta": 75.93, "gamma": 81.79}, "sites": [["K", "2i", 0.1599, 0.3774, 0.2155], ["C", "2i", 0.2089, 0.9686, 0.6238], ["C", "2i", 0.3056, 0.2896, 0.53], ["P", "2i", 0.4112, 0.1792, 0.761], ["O", "2i", 0.114, 0.8267, 0.6131], ["O", "2i", 0.2965, 0.4063, 0.4378], ["O", "2i", 0.4178, 0.6853, 0.8929], ["N", "2i", 0.1831, 0.1377, 0.5499], ["N", "2i", 0.3446, 0.9666, 0.7042], ["N", "2i", 0.4332, 0.3008, 0.614], ["H", "2i", 0.078, 0.1402, 0.4902], ["H", "2i", 0.3385, 0.5715, 0.9058], ["H", "2i", 0.3536, 0.8457, 0.7658], ["H", "2i", 0.3883, 0.7512, 0.9817], ["H", "2i", 0.4664, 0.5924, 0.4065], ["S", "2i", 0.1665, 0.3106, 0.9014], ["S", "2i", 0.3103, 0.8688, 0.1988]], "relaxed_in": "r²SCAN+rVV10", "starting_structure": "a calculated one from the Materials Project"}, "values": {"net_doping_per_cm3": [1e+18, 1e+19, 1e+20, 1e+21], "seebeck_coefficient_microvolt_per_K": {"300 K": [-685, -487, -289, -93], "600 K": [-733, -534, -336, -134], "900 K": [-755, -557, -358, -155]}, "seebeck_coefficient_with_scattering_by_density_of_states_microvolt_per_K": {"300 K": [-663, -464, -268, -82], "600 K": [-722, -523, -325, -127], "900 K": [-749, -551, -352, -151]}, "seebeck_coefficient_by_axis_microvolt_per_K": {"best conducting": {"300 K": [-695, -497, -299, -101], "600 K": [-732, -533, -334, -127], "900 K": [-746, -547, -348, -140]}, "second": {"300 K": [-676, -478, -279, -77], "600 K": [-744, -546, -348, -159], "900 K": [-782, -583, -385, -190]}, "third": {"300 K": [-643, -445, -246, -55], "600 K": [-715, -517, -319, -132], "900 K": [-757, -558, -360, -167]}}, "conductivity_over_relaxation_time_1e18_per_ohm_m_s": {"300 K": [0.0042, 0.042, 0.41, 3.3], "600 K": [0.0029, 0.029, 0.29, 2.4], "900 K": [0.0022, 0.022, 0.21, 1.8]}, "conductivity_over_relaxation_time_by_axis_1e18_per_ohm_m_s": {"best conducting": {"300 K": [0.0085, 0.085, 0.84, 7.3], "600 K": [0.0061, 0.061, 0.6, 5.1], "900 K": [0.0044, 0.044, 0.44, 3.7]}, "second": {"300 K": [0.0028, 0.028, 0.27, 2.0], "600 K": [0.0019, 0.019, 0.18, 1.6], "900 K": [0.0015, 0.015, 0.15, 1.4]}, "third": {"300 K": [0.0014, 0.014, 0.13, 0.72], "600 K": [0.00074, 0.0074, 0.071, 0.54], "900 K": [0.00053, 0.0053, 0.052, 0.44]}}, "fermi_level_above_the_conduction_band_bottom_eV": {"300 K": [-0.16, -0.1, -0.03, 0.05], "600 K": [-0.36, -0.24, -0.12, 0.02], "900 K": [-0.58, -0.4, -0.22, -0.02]}, "conductivity_mass_in_electron_masses": {"300 K": [6.7, 6.7, 6.8, 8.5], "600 K": [9.7, 9.7, 9.9, 12], "900 K": [13, 13, 13, 15]}, "seebeck_mass_in_electron_masses": {"300 K": [4.4, 4.4, 4.3, 3.3], "600 K": [3.2, 3.2, 3.1, 2.6], "900 K": [2.5, 2.5, 2.5, 2.1]}, "highest_power_factor_over_relaxation_time_1e10_W_per_m_K2_s": {"300 K": 4.5, "600 K": 5.1, "900 K": 4.8}, "doping_at_that_power_factor_per_cm3": {"300 K": 3e+20, "600 K": 5e+20, "900 K": 6e+20}, "seebeck_coefficient_at_that_power_factor_microvolt_per_K": {"300 K": -187, "600 K": -195, "900 K": -197}, "gap_of_these_bands_eV": 3.87}, "ground_state": {"method": "r²SCAN+rVV10", "program": "dft", "energy_above_hull_meV_per_atom": 96, "magnetic_order": "none"}, "notes_on_the_results": {"notes": ["The electrons are so heavy that they may hop rather than move in bands, which the calculation assumes.", "The bands have a gap of 3.87 eV, against a gap of 3.87 eV without spin–orbit coupling.", "Within 0.3 eV of their bottom, the conduction bands have minima at the zone-boundary point k = (0.5, 0, 0.5) (one valley) and at the zone-boundary point k = (0.5, 0, 0) (one valley, 0.15 eV higher). Here k is in the reciprocal axes of the conventional cell. Valleys with a barrier of under 15 meV between them count as one. Where two bands cross, the interpolation can make the crossing look like a valley.", "The sums count the calculated bands' states within 1.2 eV of the band edges, with BoltzTraP2's limit on the Fermi function's argument (fd._FD_XMAX) set to 60. For the second set, our script finds the mean squared velocity at each energy in bins of 0.005 meV, on up to eight randomly shifted k-meshes.", "BoltzTraP2 interpolated the bands from 182 k-points that symmetry leaves distinct, and misses further points near the edges by about 1 meV. The crystal's lattice planes lie up to 10.0 Å apart, so each k-point near a band edge was put on a line of 12 across the zone, at right angles to those planes. As a check, the sums were repeated with lines of half as many, and with a Fourier series that is smoother from one line to the next, each time with other random shifts. That changes the given tables of Seebeck coefficients and conductivities by 2% or less, with a coefficient's size taken as at least 86 μV/K and at most 500."]}, "run_times": {"this_property": ["r²SCAN single point, 2 runs (34 atoms): 11 s (24 k-points) and 17 s (90 k-points) on 16 vCPUs (AMD EPYC).", "r²SCAN single point with band energies, 2 runs (34 atoms, 24 k-points): 11 s (bands at 44 k-points) and 28 s (bands at 109 k-points) on 16 vCPUs (AMD EPYC).", "r²SCAN+SOC single point with band energies, 2 runs (34 atoms, 24 k-points): 30 s (bands at 40 k-points) and 81 s (bands at 46 k-points) on 16 vCPUs.", "r²SCAN+SOC single point with band energies (34 atoms, 24 k-points, bands at 142 k-points): 2.5 min on 16 vCPUs (Intel Xeon).", "BoltzTraP2, band interpolation and Boltzmann transport, 3 runs (34 atoms, 12 bands): from 11 s to 17 s (both of those: 182 irreducible k-points) on 4 vCPUs (AMD EPYC), summing to 40 s.", "BoltzTraP2, band interpolation and search for valleys (34 atoms, 12 bands, 46 irreducible k-points): 3 s on 4 vCPUs (AMD EPYC).", "Together these used 91 vCPU-minutes."]}}